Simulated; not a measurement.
{"material": "rutile TiO₂ with 1 Ca for Ti and 1 O vacancy in 16 formula units, in the lowest arrangement found, stress-free", "wanted": "its energy against competing phases", "series": ["rutile TiO₂ with 1 M for Ti and 1 O vacancy in 16 formula units, in the lowest arrangement found, stress-free: M changes", "rutile TiO₂ with n times 1 Ca for Ti and 1 O vacancy, in the lowest arrangement found, stress-free: the share changes", "rutile TiO₂ with 1 Ca for Ti in 16 formula units, made neutral, in the lowest arrangement found, stress-free: what makes it neutral changes"], "method": "Plane-wave PAW DFT in VASP 6.6.1 (a patched build, r10 and r13), at 0 K and without spin, in a neutral periodic cell, Ti₁₅CaO₃₁. It has a cutoff of 600 eV, mostly the GW potentials, a correction for Pulay stress, and 8 k-points, moved a quarter of a step off Γ. The learned potential PET-MAD relaxed all 8 distinct arrangements of the added and missing atoms. It then searched for distortions from 178 shaken starts, and PBEsol relaxed its lowest 6 minima and went on from the lowest. The arrangements had two searches, of which the second and longer favoured symmetric ones, and replaced the first only if PBEsol put it 3 meV per formula unit lower. Each functional relaxed the atoms and the lattice itself, and went on downhill wherever a vibration at Γ was unstable, alone or with a strain, whose stiffness was taken from the learned potential. So only distortions with this cell's period were tried. PBEsol had put another form of the rutile cell, with 1.0% less volume, within 1 meV per formula unit of its own, so r²SCAN+rVV10 and the LDA then relaxed it too. Since the functionals then had different forms of the rutile cell, PBEsol relaxed another functional's form too. That gave no minimum of this phase over 0.5 meV per formula unit below the one that each functional already had, which may be such a form itself. Each functional's values are for the lowest minimum of this phase that it reached, to within 0.5 meV per formula unit, and any force constants that it takes from PBEsol are for PBEsol's own relaxation of that form or of its start. Each other phase has its own search and relaxations, in a cell and on a k-mesh of its own. The α-PbO₂-type and brookite cells had no test of their vibrations in DFT. HSE06's energies are for the r²SCAN+rVV10 structures, as PBEsol's on a fine k-mesh plus the hybrid's change from it on a coarse one. For the rutile cell it has the lower of two: on the form that r²SCAN+rVV10 kept, and on that functional's relaxation of the one that PBEsol had chosen.", "definitions": "A formula unit is that of the undoped host, TiO₂, with its share of any added or missing atoms. Energies have no zero-point or thermal part, and no surfaces. A cell's framework is the bonds of the cations on Ti's sites, up to 1.3 times each one's mean length. The cell counts as its phase while it keeps most of the ideal framework's bonds, gains few others, and keeps roughly its shape, so it may be tilted, distorted, or rebuilt around a dopant. Coordinations are Hoppe's effective ones.", "known_errors": ["Against measurements, where the first method is judged by marks that were set beforehand.", "The enthalpy from undoped rutile to anatase, brookite and α-PbO₂-type TiO₂, in r²SCAN+rVV10, PBEsol, the LDA and HSE06: 3 changes are off by 169%, 287%, 240% and 305% of their mean size (mark 50%); the sign is right in 0, 0, 0 and 0 of 3 (mark 100%). That misses.", "Every method here puts undoped anatase, brookite and α-PbO₂-type TiO₂ below rutile, though all three are measured to lie above it.", "In four cases, finer k-meshes moved these energies by up to 1.5 meV per formula unit (6% of that difference), and HSE06's by up to 4 meV (1% of that one).", "A doped cell is one arrangement, and not an average over them. So the arrangement, and the cell's shape, can decide the sign of a change, and of a trend with the share.", "The learned potential slightly favours polar forms. Of the first 135 cells that were searched again from another seed, two ended lower, by 1 and 4 meV per formula unit. "], "doubts": ["Some of these results are doubtful; see the notes after them."], "the anatase phase's energy over the rutile one's, in meV per formula unit": {"r²SCAN+rVV10": -26.1, "PBEsol": -83.4, "LDA": -53.2, "HSE06": -118.4, "methods_agree_on_the_sign": "yes"}, "the α-PbO₂-type phase's energy over the rutile one's, in meV per formula unit": {"r²SCAN+rVV10": -47.2, "PBEsol": -37.0, "LDA": -48.5, "HSE06": -24.1, "methods_agree_on_the_sign": "yes"}, "the brookite phase's energy over the rutile one's, in meV per formula unit": {"r²SCAN+rVV10": -37.4, "PBEsol": -63.7, "LDA": -50.4, "HSE06": -72.4, "methods_agree_on_the_sign": "yes"}, "changes": {"from": "rutile TiO₂, stress-free", "the anatase phase's energy over the rutile one's, in meV per formula unit": {"r²SCAN+rVV10": -21.8, "PBEsol": -20.6, "LDA": -18.6, "HSE06": -27.1, "methods_agree_on_the_sign": "yes"}, "the α-PbO₂-type phase's energy over the rutile one's, in meV per formula unit": {"r²SCAN+rVV10": -20.6, "PBEsol": -14.6, "LDA": -20.0, "HSE06": -17.9, "methods_agree_on_the_sign": "yes"}, "the brookite phase's energy over the rutile one's, in meV per formula unit": {"r²SCAN+rVV10": -21.7, "PBEsol": -22.4, "LDA": -19.0, "HSE06": -31.6, "methods_agree_on_the_sign": "yes"}}, "each_phase_in_r²SCAN+rVV10": {"rutile": {"space_group": "Cm", "a_b_c_A": [4.616, 4.616, 2.971], "volume_per_formula_unit_A3": 31.65, "mean_bond_A_and_coordination": {"Ti": [1.942, 5.6], "Ca": [2.201, 4.7]}, "framework's_bonds": {"ideal": 93, "lost": 0, "new": 0}, "largest_shift_from_an_ideal_site_A": 0.39, "HSE06_gap_eV": 3.56}, "anatase": {"space_group": "Pm", "a_b_c_A": [3.789, 3.777, 9.792], "volume_per_formula_unit_A3": 35.03, "mean_bond_A_and_coordination": {"Ti": [1.933, 5.7], "Ca": [2.238, 5.4]}, "framework's_bonds": {"ideal": 93, "lost": 0, "new": 0}, "largest_shift_from_an_ideal_site_A": 0.59, "HSE06_gap_eV": 3.75}, "α-PbO₂-type": {"space_group": "P1", "a_b_c_A": [4.557, 5.491, 4.928], "volume_per_formula_unit_A3": 30.83, "mean_bond_A_and_coordination": {"Ti": [1.932, 5.4], "Ca": [2.278, 5.2]}, "framework's_bonds": {"ideal": 93, "lost": 0, "new": 2}, "largest_shift_from_an_ideal_site_A": 0.41, "HSE06_gap_eV": 4.32}, "brookite": {"space_group": "P1", "a_b_c_A": [9.28, 5.485, 5.183], "volume_per_formula_unit_A3": 32.97, "mean_bond_A_and_coordination": {"Ti": [1.928, 5.4], "Ca": [2.263, 5.8]}, "framework's_bonds": {"ideal": 93, "lost": 0, "new": 0}, "largest_shift_from_an_ideal_site_A": 0.68, "HSE06_gap_eV": 4.12}}, "notes_on_the_results": {"doubts": ["The rutile cell ends in another form in PBEsol than in r²SCAN+rVV10 and the LDA, so their values are for different structures, in which some distances differ by about 1.2 Å or more, even at one volume.", "The α-PbO₂-type cell is partly rebuilt, since its framework has 2 bonds that the ideal phase lacks."]}, "run_times": ["a search with the learned potential PET-MAD, 4 runs (47 atoms): 205 to 263 s each on 16 vCPUs (AMD EPYC).", "a search with the learned potential PET-MAD, 4 runs (47 atoms): 363 to 573 s each on 32 vCPUs (AMD EPYC, Intel Xeon).", "PBEsol relaxation in VASP, 20 runs (47 atoms): 182 to 1,280 s each on 32 vCPUs (AMD EPYC, Intel Xeon).", "PBEsol forces on displaced atoms in VASP, 31 runs (47 atoms): 979 to 3,254 s each on 32 vCPUs (AMD EPYC, Intel Xeon).", "r²SCAN+rVV10 relaxation in VASP, 11 runs (47 atoms): 503 to 2,017 s each on 32 vCPUs (AMD EPYC, Intel Xeon).", "PBEsol permittivity and Born charges by perturbation theory in VASP, 4 runs (47 atoms): 2,525 to 4,474 s each on 32 vCPUs (AMD EPYC).", "r²SCAN+rVV10 forces on displaced atoms in VASP, 20 runs (47 atoms): 869 to 2,729 s each on 32 vCPUs (AMD EPYC, Intel Xeon).", "LDA relaxation in VASP, 7 runs (47 atoms): 212 to 1,261 s each on 32 vCPUs (AMD EPYC, Intel Xeon).", "LDA forces on displaced atoms in VASP, 10 runs (47 atoms): 194 to 3,001 s each on 32 vCPUs (AMD EPYC, Intel Xeon).", "r²SCAN+rVV10 relaxation under constant forces in VASP, 5 runs (47 atoms): 1,859 to 3,382 s each on 32 vCPUs (AMD EPYC).", "r²SCAN+rVV10 levels on a fine mesh in VASP (47 atoms): 1,361 s on 32 vCPUs (AMD EPYC).", "PBEsol relaxation under constant forces in VASP, 2 runs (47 atoms): 305 to 1,208 s each on 32 vCPUs (AMD EPYC).", "PBEsol levels on a fine mesh in VASP, 6 runs (47 atoms): 526 to 1,099 s each on 32 vCPUs (AMD EPYC, Intel Xeon).", "LDA permittivity and Born charges by perturbation theory in VASP (47 atoms): 3,622 s on 32 vCPUs (Intel Xeon).", "LDA relaxation under constant forces in VASP, 2 runs (47 atoms): 662 to 881 s each on 32 vCPUs (AMD EPYC, Intel Xeon).", "LDA levels on a fine mesh in VASP (47 atoms): 819 s on 32 vCPUs (AMD EPYC).", "HSE06 single point in VASP, 5 runs (47 atoms): 1,222 to 1,853 s each on 32 vCPUs (AMD EPYC, Intel Xeon).", "dielectric-dependent hybrid single point in VASP (47 atoms): 1,653 s on 32 vCPUs (Intel Xeon)."]}